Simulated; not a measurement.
{"formula": "Ba6Al4(B6O13)(B6O14)(BO3)2", "space_group": "P-1", "property": "the gap, split-off energies, and Rashba and valley splittings of an insulator", "method": {"name": "a study of the band edges with spin–orbit coupling, starting from the crystal as relaxed in r²SCAN", "program": "dft", "settings": {"functional": "r2SCAN"}, "run_in": "r²SCAN with spin–orbit coupling", "as_run": ["The DFT code calculated the crystal again in r²SCAN with spin–orbit coupling, self-consistently and with no atom moved."], "in_general": "The DFT code finds the band edges self-consistently with spin–orbit coupling, on the ground state's structure. A Rashba or other linear coefficient is half the slope at which the spins' branches part, from where time reversal joins them. In r²SCAN, split-off energies lie typically 5% under the measurements in Carrier and Wei (arXiv:cond-mat/0403409). One giant Rashba splitting matches Sakano's photoemission (arXiv:1205.3005). The gaps are too narrow. The DFT code gives the levels and spins. Our own scripts take their differences and slopes, and take the crystal field out of a split-off energy by Hopfield's model."}, "notes": ["The DFT code calculated the crystal again in r²SCAN with spin–orbit coupling, self-consistently and with no atom moved.", "The crystal has an inversion, which with time reversal keeps every level twofold, so no band's spins are split."], "structure": {"cell": {"a": 7.025, "b": 13.926, "c": 14.756, "alpha": 86.63, "beta": 89.01, "gamma": 83.52}, "sites": [["Ba", "2i", 0.0434, 0.1458, 0.243], ["Ba", "2i", 0.0521, 0.6397, 0.242], ["Ba", "2i", 0.2097, 0.9046, 0.4536], ["Ba", "2i", 0.2162, 0.4083, 0.4529], ["Ba", "2i", 0.4271, 0.8863, 0.1751], ["Ba", "2i", 0.438, 0.3908, 0.1716], ["Al", "2i", 0.0503, 0.5923, 0.9662], ["Al", "2i", 0.0616, 0.1788, 0.9576], ["Al", "2i", 0.281, 0.6422, 0.627], ["Al", "2i", 0.288, 0.1408, 0.6279], ["B", "2i", -0.0019, 0.6094, 0.7705], ["B", "2i", 0.0096, 0.1152, 0.7738], ["B", "2i", 0.1562, 0.6714, 0.4452], ["B", "2i", 0.16, 0.1696, 0.447], ["B", "2i", 0.2302, 0.3666, 0.9333], ["B", "2i", 0.2541, 0.862, 0.9246], ["B", "2i", 0.4139, 0.4459, 0.6482], ["B", "2i", 0.4189, 0.1178, 0.0348], ["B", "2i", 0.4252, 0.6256, 0.0351], ["B", "2i", 0.4273, 0.9446, 0.6485], ["B", "2i", 0.4288, 0.7238, 0.3392], ["B", "2i", 0.429, 0.227, 0.339], ["B", "2i", 0.4746, 0.373, 0.8033], ["B", "2i", 0.4972, 0.1267, 0.1995], ["O", "2i", 0.0463, 0.3658, 0.1408], ["O", "2i", 0.0475, 0.8447, 0.143], ["O", "2i", 0.07, 0.8566, 0.947], ["O", "2i", 0.0699, 0.5941, 0.4249], ["O", "2i", 0.0786, 0.0921, 0.4226], ["O", "2i", 0.0797, 0.303, 0.9643], ["O", "2i", 0.0938, 0.9489, 0.2615], ["O", "2i", 0.1087, 0.4495, 0.2709], ["O", "2i", 0.117, 0.4607, 0.9501], ["O", "2i", 0.1441, 0.655, 0.7269], ["O", "2i", 0.1655, 0.1519, 0.7315], ["O", "2i", 0.1634, 0.1963, 0.5356], ["O", "2i", 0.1719, 0.7016, 0.5319], ["O", "2i", 0.227, 0.729, 0.3738], ["O", "2i", 0.2337, 0.2309, 0.3798], ["O", "2i", 0.2873, 0.6253, 0.9725], ["O", "2i", 0.2947, 0.1172, 0.9662], ["O", "2i", 0.2919, 0.3504, 0.8413], ["O", "2i", 0.3101, 0.8588, 0.8356], ["O", "2i", 0.3425, 0.5225, 0.593], ["O", "2i", 0.3514, 0.0209, 0.5947], ["O", "2i", 0.3724, 0.1033, 0.1245], ["O", "2i", 0.3953, 0.5989, 0.1253], ["O", "2i", 0.3912, 0.8717, 0.9898], ["O", "2i", 0.3981, 0.3504, 0.9942], ["O", "2i", 0.4062, 0.2103, 0.2412], ["O", "2i", 0.4203, 0.707, 0.2416], ["O", "2i", 0.4436, 0.8539, 0.6162], ["O", "2i", 0.4511, 0.3569, 0.6123], ["O", "2i", 0.4465, 0.4587, 0.7379], ["O", "2i", 0.4863, 0.9581, 0.7353], ["O", "2i", 0.495, 0.8162, 0.3526], ["O", "2i", 0.4997, 0.6816, 0.6516]], "relaxed_in": "r²SCAN", "starting_structure": "a measured one from the Crystallography Open Database"}, "values": {"band_gap_with_spin–orbit_coupling_in_r²SCAN_in_eV": 5.14, "split-off_energy_of_the_valence_edge_in_r²SCAN_in_eV": null, "spin_splitting_at_the_valence_edge_in_r²SCAN_in_meV": 0, "linear_coefficient_of_the_valence_edge's_spin_splitting_in_r²SCAN_in_eV_Å": 0, "share_of_Rashba's_pattern_in_the_valence_edge's_spins_in_r²SCAN_in_%": 0, "share_of_the_valence_edge's_spins_on_one_axis_in_r²SCAN_in_%": null, "overall_share_of_the_valence_edge's_spins_on_one_axis_in_r²SCAN_in_%": null, "split-off_energy_of_the_conduction_edge_in_r²SCAN_in_eV": null, "spin_splitting_at_the_conduction_edge_in_r²SCAN_in_meV": 0, "linear_coefficient_of_the_conduction_edge's_spin_splitting_in_r²SCAN_in_eV_Å": 0, "share_of_Rashba's_pattern_in_the_conduction_edge's_spins_in_r²SCAN_in_%": 0, "share_of_the_conduction_edge's_spins_on_one_axis_in_r²SCAN_in_%": null, "overall_share_of_the_conduction_edge's_spins_on_one_axis_in_r²SCAN_in_%": null, "valley_splitting_of_the_valence_edge_in_r²SCAN_in_meV": 0}, "notes_on_the_results": {"notes": ["Band gap with the coupling: 5.14 eV, direct, at Γ, against 5.14 eV without it.", "Without the coupling, neither edge is a threefold level that lies clear of the other bands, so no split-off energy is given."]}, "run_times": {"this_calculation": ["r²SCAN+SOC single point with band energies (114 atoms, 8 k-points, with a search for the band edges over many further k-points): 2.5 min on 16 vCPUs (AMD EPYC)."]}}